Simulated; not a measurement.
{"formula": "Ag2Al2TeS3", "space_group": "C2", "property": "point defect", "of": {"defect": "N on S's site", "site": ["S", "2b", 0, 0.7446, 0.5]}, "method": {"name": "DD-RSH-CAM supercell at one k-point, with the atoms held where r²SCAN left them after a search in PBEsol, and corrected for its size", "program": "VASP 6.6.1, with our DFT code for the band gap and the permittivities, and pydefect 0.10.1 for the correction", "known_error": "Four deep acceptors' levels were 0.4 to 1.2 eV deeper than measured."}, "notes": ["The remaining notes are on the crystal's structure and ground state.", "r²SCAN puts Cu's and Ag's filled d levels too high, so such a compound's gap is typically 0.6 to 1.1 eV too narrow, and can close."], "caution": "Some of these results are doubtful; see the notes after them.", "structure": {"cell": {"a": 12.043, "b": 5.796, "c": 6.028, "beta": 117.45}, "sites": [["Ag", "4c", 0.1412, 0, 0.8708], ["Al", "4c", 0.1313, 0.544, 0.3967], ["Te", "2a", 0, 0.3008, 0], ["S", "2b", 0, 0.7446, 0.5], ["S", "4c", 0.2496, 0.2874, 0.6989]], "relaxed_in": "r²SCAN", "starting_structure": "a calculated one from the Open Quantum Materials Database"}, "values": {"stable_charges": null, "transition_levels": null}, "ground_state": {"method": "r²SCAN", "program": "our DFT code", "energy_above_hull_meV_per_atom": 49, "magnetic_order": "none"}, "notes_on_the_results": {"notes": ["Charges from +1 to −1 were calculated, in a supercell of 48 atoms whose images lie 10.7 Å apart. There, at one mean-value k-point, away from Γ, VASP relaxed ten defect structures with PBEsol, and then, with r²SCAN, the best at each charge that the defect held. A relaxation stops, often at its first step in the second functional, once it is predicted to gain under 4 meV more in the first or 8 meV in the second, and that gain is counted. One that runs out of steps may have up to 50 meV left. The size correction (after Kumagai and Oba) uses a static permittivity of 8.0 to 8.7 by axis. Of two sites it is on the one that is lowest at a charge of −1, by 0.05 eV in PBEsol. Its other charges were started only there, and on another site its levels may differ.", "VASP then ran DD-RSH-CAM on three of the defect's structures and on the perfect cell, with the atoms held. Those are the states that were stable in r²SCAN or might become so, and the hybrid hasn't tested any other charge. The valence-band top is the perfect cell's highest level, moved by r²SCAN's step from its k-point to the true top, and the gap of 3.1 eV is DD-RSH-CAM's by our DFT code. These values leave out spin–orbit coupling, which narrows the ground state's gap by 0.05 eV. DD-RSH-CAM's share of exact exchange falls from 100% at short range to 17% at long range, which is the inverse of the crystal's electronic permittivity, and is half way between at 0.4 Å.", "Its levels in DD-RSH-CAM aren't settled, since at a charge of +1 and 0 a carrier has a wide orbital, which in so small a cell gains up to 0.3 eV too much by exchange with itself.", "Counting from the valence-band top, the study from r²SCAN's energies, in HSE06's gap of 2.6 eV, has (0/−1) at 0.22 eV. That puts (0/−1) 2.38 eV below HSE06's conduction-band bottom.", "These further numbers aren't settled. By DD-RSH-CAM's own states, at +1, 0 and −1, (+1/0) lies 0.06 eV above the valence-band top, and (0/−1) lies 0.54 eV above the valence-band top. The energy of so spread a hole depends on the cell. At its one k-point, the perfect crystal's highest filled level lies 0.03 eV below the valence-band top, and the hole gains up to 0.30 eV by exchange with itself."]}, "run_times": {"this_property": ["Our DFT code, r²SCAN DFPT permittivity and Born charges with their ground state (8 atoms, 96 k-points, further k-points of its own for the field's response): 26 s on 16 vCPUs (AMD EPYC).", "Our DFT code, RPA@r²SCAN dielectric matrix at one q-point with its ground state (8 atoms, 4 k-points, 779 empty bands, 150 eV screening cutoff): 12 s on 16 vCPUs (AMD EPYC).", "Our DFT code, DD-RSH-CAM single point (8 atoms, 60 k-points): 46 s on 16 vCPUs (AMD EPYC).", "Our DFT code, DD-RSH-CAM's screened stand-in single point with band energies (8 atoms, 60 k-points, bands at 3 k-points): 65 s on 16 vCPUs (AMD EPYC).", "Our DFT code, r²SCAN single point (8 atoms, 60 k-points): 9 s on 4 vCPUs (AMD EPYC).", "Our DFT code, HSE06 single point with band energies (8 atoms, 60 k-points, bands at 3 k-points): 64 s on 16 vCPUs (AMD EPYC).", "Our DFT code, r²SCAN single point with band energies (8 atoms, 5×5×5 k-mesh, bands at 4 k-points): 18 s on 4 vCPUs (AMD EPYC).", "Our DFT code, r²SCAN DFPT Γ-point phonons, permittivity and Born charges with their ground state (8 atoms, 96 k-points, further k-points of its own for the field's response): 30 s on 16 vCPUs (AMD EPYC).", "pydefect, finite-size charge corrections, 11 runs: 2 s each on 4 vCPUs (AMD EPYC), summing to 22 s.", "Its runs, timed or not, include those on the perfect crystal, and the semilocal search for the defect's structures."]}}